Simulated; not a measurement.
{"formula": "YbCN2", "space_group": "Pnma", "property": "magnetic ground state among collinear orders", "method": {"name": "r²SCAN", "program": "dft", "known_error": "On compounds of Ce, Yb and the actinides in our tests, it told rightly whether a magnet has a net moment or is an antiferromagnet in 29 of 41, and gave moments to 30 of 43 that have no magnetic order. Its competing phases and elements may have used any of our builds. Put on one zero, their energies agreed within 0.13 meV per atom in nine of ten, but about one magnetic run in fifty ended in another state."}, "notes": ["The values leave out spin–orbit coupling.", "r²SCAN binds trivalent Yb too weakly, by about 0.6 eV for each Yb atom beyond its usual error, and divalent YbCl₂ by 0.4, in our tests against measurement.", "r²SCAN puts ytterbium's filled 4f states too high, so the real gap may be much wider than r²SCAN's.", "The ground state's two gaps alone don't show whether spin–orbit coupling has inverted the bands.", "With spin–orbit coupling a gap in r²SCAN is usually too narrow, unless the bands are inverted, so it needn't be nearer the real one than the gap without."], "values": {"magnetic_order": "none", "kind_of_order_is_decided_in_this_method": true, "net_moment_μB_per_formula_unit": 0.0}, "structure": {"cell": {"a": 11.749, "b": 3.643, "c": 5.14}, "sites": [["Yb", "4c", 0.1314, 0.25, 0.0897], ["C", "4c", 0.3786, 0.25, 0.0933], ["N", "4c", 0.3234, 0.25, 0.8881], ["N", "4c", 0.4314, 0.25, 0.3004]], "relaxed_in": "r²SCAN", "starting_structure": "a guess, made by putting other elements into another crystal's structure, and relaxing or resizing it with learned potentials"}, "ground_state": {"method": "r²SCAN", "program": "dft", "energy_above_hull_meV_per_atom": 9}, "notes_on_the_results": {"notes": ["The crystal lies 9 meV per atom above another structure of this formula, one built by analogy with a form of CaCN₂, in space group R-3m.", "No moments survive from a start with parallel spins."]}}